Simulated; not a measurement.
{"formula": "Cs2LaInBr6", "space_group": "P2_1/c", "property": "relaxed structure and formation energy", "method": {"name": "r²SCAN+rVV10", "program": "dft"}, "notes": ["A learned potential took the relaxation's first steps, and DFT finished it. No distortion of lower symmetry was looked for, except any that an order of spins or orbitals brings, so the crystal may be unstable against one.", "The hull is built from a list of measured and predicted phases of these elements, in the same method. Most of those were relaxed by a learned potential and then loosely by DFT, which in a few left the potential's cell as it was.", "A label such as Br1 counts that element's sites, in the structure's order.", "Our list of phases has no other structure of this formula, so none was compared.", "The gap of a halide in r²SCAN+rVV10 is typically 25 to 35% too narrow, by our tests."], "structure": {"cell": {"a": 7.75, "b": 8.824, "c": 13.986, "beta": 121.93}, "sites": [["Cs", "4e", 0.2878, 0.0871, 0.746], ["La", "2a", 0, 0, 0], ["In", "2d", 0.5, 0, 0.5], ["Br", "4e", 0.1516, 0.0196, 0.2409], ["Br", "4e", 0.2092, 0.7072, 0.0434], ["Br", "4e", 0.3584, 0.1714, 0.0407]], "relaxed_in": "r²SCAN+rVV10", "before_relaxation": {"source": "a calculated one from the Alexandria database", "space_group": "P2_1/c", "cell": {"a": 8.341, "b": 8.784, "c": 14.556, "beta": 124.34}, "sites": [["Cs", "4e", 0.2728, 0.0673, 0.7508], ["La", "2a", 0, 0, 0], ["In", "2d", 0.5, 0, 0.5], ["Br", "4e", 0.1448, 0.0262, 0.2368], ["Br", "4e", 0.2323, 0.7197, 0.0486], ["Br", "4e", 0.3313, 0.1874, 0.0446]]}}, "values": {"formation_energy_eV_per_atom": -1.876, "energy_above_hull_meV_per_atom": 47, "cohesive_energy_eV_per_atom": 3.61, "band_gap_eV": 3.16, "gap_is_direct": false, "least_direct_gap_eV": 3.17, "density_g_per_cm3": 4.09, "volume_Å3_per_atom": 40.58, "magnetic_order": "none", "dimensions_of_bonding": 3, "is_polar": false, "nearest_neighbours_Å": {"La–Br": 2.93, "In–Br": 3.18, "Cs–Br": 3.6}, "neighbours": {"Cs": "9 Br at 3.60 to 4.35 Å", "La": "6 Br (2 at 2.93 and 4 at 2.94 Å) [LaBr₆ octahedron]", "In": "6 Br (2 at 3.18, 2 at 3.20 and 2 at 3.26 Å) [InBr₆ octahedron, angles 82 to 98°]", "Br1": "1 La at 2.93 Å, 1 In at 3.18 Å and 3 Cs (1 at 3.62, 1 at 3.63 and 1 at 4.35 Å)", "Br2": "1 La at 2.94 Å, 1 In at 3.20 Å and 3 Cs (1 at 3.65, 1 at 3.88 and 1 at 3.98 Å)", "Br3": "1 La at 2.94 Å, 1 In at 3.26 Å and 3 Cs (1 at 3.60, 1 at 3.84 and 1 at 3.93 Å)"}, "lowest_mixture_of_other_formulas": [{"formula": "Cs2LaBr5", "space_group": "Pnma", "share_of_atoms": 0.8, "formation_energy_eV_per_atom": -2.219, "structure_is_from": "the Materials Project"}, {"formula": "InBr", "space_group": "Cmcm", "share_of_atoms": 0.2, "formation_energy_eV_per_atom": -0.741, "structure_is_from": "the Materials Project"}], "energy_above_that_mixture_meV_per_atom": 47}, "notes_on_the_results": {"notes": ["Through its 6 Br, La shares corners with 6 In. Through its 6 Br, In shares corners with 6 La. That count leaves out Cs.", "The formation energy is relative to bcc Cs, double hcp La, fcc In and solid Br₂.", "No moments survive from a start with parallel spins.", "The band gap is indirect, from the zone-boundary point k = (0, 0.5, 0.5) to the zone-boundary point k = (0.5, 0.5, −0.5). The least direct gap lies at the zone-boundary point k = (0, 0.5, 0.5). Here k is in the reciprocal axes of the conventional cell."], "on_the_method": {"known_error": "On compounds with a large volume per atom in our tests, it missed measured formation enthalpies by 0.06 eV per atom and volumes by 1.7% on average. Its competing phases and elements may have used any of our builds. Put on one zero, their energies agreed within 0.13 meV per atom in nine of ten, but about one magnetic run in fifty ended in another state."}}, "run_times": {"relaxation_and_ground_state": ["The learned potential PET-MAD, first guess at the structure, which DFT may not use (20 atoms): 13 s on 4 vCPUs (Intel Xeon).", "r²SCAN+rVV10 single point (20 atoms, 12 k-points, spin-polarised): 12 s on 16 vCPUs (Intel Xeon).", "r²SCAN+rVV10 relaxation, 3 runs (20 atoms): from 5 s (12 k-points, 2 steps) to 14 s (12 k-points, 7 steps) on 16 vCPUs (AMD EPYC), summing to 29 s.", "r²SCAN+rVV10 single point with band energies, 2 runs (20 atoms, 12 k-points): 14 s (bands at 43 k-points) and 32 s (bands at 57 k-points) on 16 vCPUs.", "Together these used 24 vCPU-minutes."]}}